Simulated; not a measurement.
{"formula": "Ca4Bi2Sb", "space_group": "I-42d", "property": "relaxed structure and formation energy", "method": {"name": "r²SCAN+rVV10", "program": "our DFT code"}, "notes": ["A learned potential took the relaxation's first steps, and DFT finished it. No distortion of lower symmetry was looked for, except any that an order of spins or orbitals brings, so the crystal may be unstable against one.", "The hull is built from a list of measured and predicted phases of these elements, in the same method. Most of those were relaxed by a learned potential and then loosely by DFT, which in a few left the potential's cell as it was.", "Without spin–orbit coupling, which lowers free atoms of Tl, Pb, Bi and Po, the cohesive energy is too high.", "The states at the Fermi level are averaged over about 0.1 eV.", "The formation energy is relative to fcc Ca, rhombohedral Bi and rhombohedral Sb.", "Our list of phases has no other structure of this formula, so none was compared."], "caution": "Some of these results are doubtful; see the notes after them.", "values": {"formation_energy_eV_per_atom": -1.084, "energy_above_hull_meV_per_atom": 11, "cohesive_energy_eV_per_atom": 3.48, "band_gap_eV": 0.0, "states_at_fermi_level_per_eV_per_atom": 0.68, "unenhanced_sommerfeld_coefficient_mJ_per_K2_per_mol_of_atoms": 1.61, "density_g_per_cm3": 5.36, "volume_Å3_per_atom": 30.98, "magnetic_order": "none", "formation_energy_with_spin_orbit_eV_per_atom": -1.095, "band_gap_with_spin_orbit_eV": 0.0, "states_at_fermi_level_with_spin_orbit_per_eV_per_atom": 0.44, "dimensions_of_bonding": 3, "is_polar": false, "nearest_neighbours_Å": {"Ca–Sb": 3.18, "Ca–Bi": 3.21}, "neighbours": {"Ca": "2 Sb at 3.18 and 3.39 Å, 4 Bi at 3.21 to 3.42 Å and 3 Ca (1 at 3.58, 1 at 3.66 and 1 at 3.68 Å)", "Bi": "8 Ca at 3.21 to 3.42 Å", "Sb": "8 Ca (4 at 3.18 and 4 at 3.39 Å)"}, "lowest_mixture_of_other_formulas": [{"formula": "Ca5Bi4", "space_group": "Cmce", "share_of_atoms": 0.584, "formation_energy_eV_per_atom": -1.022, "structure_is_from": "our own calculations"}, {"formula": "Ca16Sb11", "space_group": "P-42_1m", "share_of_atoms": 0.351, "formation_energy_eV_per_atom": -1.224, "structure_is_from": "Alexandria"}, {"formula": "Ca3Bi2", "space_group": "Pnma", "share_of_atoms": 0.065, "formation_energy_eV_per_atom": -1.056, "structure_is_from": "our own calculations"}], "energy_above_that_mixture_meV_per_atom": 11}, "structure": {"cell": {"a": 9.513, "c": 9.586}, "sites": [["Ca", "16e", 0.0729, 0.1778, 0.2973], ["Bi", "8d", 0.379, 0.25, 0.125], ["Sb", "4a", 0, 0, 0]], "relaxed_in": "r²SCAN+rVV10", "before_relaxation": {"source": "a guess, made by putting other elements into another crystal's structure, and relaxing or resizing it with learned potentials", "space_group": "I-42d", "cell": {"a": 9.545, "c": 9.626}, "sites": [["Ca", "16e", 0.0726, 0.178, 0.2977], ["Bi", "8d", 0.3793, 0.25, 0.125], ["Sb", "4a", 0, 0, 0]]}}, "notes_on_the_results": {"notes": ["The values with spin–orbit coupling rest on a further run, with no atom moved. All the others leave it out. In our tests on six compounds, our DFT code and VASP differed by 0.01 eV per atom on average in the coupling's effect on the formation energy. The coupling's change in the states at the Fermi level is only rough, above all near a band's edge, since its tetrahedra aren't corrected for the bands' curvature.", "The relaxed crystal is itself among the listed phases, one built by analogy with a form of Sr₄Bi₂Sb.", "No lower state came from starting with parallel or opposed spins.", "Spin–orbit coupling's change in the states at the Fermi level is so large that it may come from a sharp peak in the density of states, and is then unreliable."], "on_the_method": {"known_error": "On compounds with a large volume per atom in our tests, it missed measured formation enthalpies by 0.06 eV per atom and volumes by 1.7% on average. Its competing phases and elements may have used any of our builds. Put on one zero, their energies agreed within 0.13 meV per atom in nine of ten, but about one magnetic run in fifty ended in another state."}}, "run_times": {"relaxation_and_ground_state": ["The learned potential PET-MAD, first guess at the structure, which DFT may not use (14 atoms): 10 s on 4 vCPUs (AMD EPYC).", "Our DFT code, r²SCAN+rVV10 single point, 3 runs (14 atoms): from 18 s (72 k-points, light settings) to 26 s (96 k-points, light settings) on 4 vCPUs (AMD EPYC), summing to 68 s.", "Our DFT code, r²SCAN+rVV10 single point, 8 runs: from 11 s (14 atoms, 72 k-points, spin-polarised, light settings) to 41 s (28 atoms, 48 k-points, spin-polarised, light settings) on 16 vCPUs (AMD EPYC), summing to 2.6 min.", "Our DFT code, r²SCAN+rVV10 relaxation (14 atoms, 5×5×5 k-mesh, 4 steps): 8 s on 16 vCPUs (AMD EPYC).", "Our DFT code, r²SCAN+rVV10 single point with band energies (14 atoms, 5×5×5 k-mesh, bands at 59 k-points): 24 s on 16 vCPUs (AMD EPYC).", "Our DFT code, r²SCAN+rVV10 single point with density of states (14 atoms, 45 k-points, 360-point k-mesh for the density of states): 15 s on 16 vCPUs (AMD EPYC).", "Our DFT code, r²SCAN+rVV10+SOC single point with density of states (14 atoms, 45 k-points, 360-point k-mesh for the density of states): 65 s on 16 vCPUs (AMD EPYC).", "Together these used 77 vCPU-minutes."]}}